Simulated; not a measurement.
{"formula": "BaCa2Si3O9", "space_group": "P-1", "property": "lattice thermal conductivity", "of": {"temperature_K": 300}, "method": {"name": "the phonons' Boltzmann equation with three-phonon, four-phonon and isotope scattering, and wave-like tunnelling between branches, on forces from r²SCAN", "program": "The DFT code, phono3py 4.13 and FourPhonon 1.3, with our own scripts for the force constants", "known_error": "In our test of r²SCAN near 300 K on 44 crystals that are bonded in three dimensions, it lay typically 13% above single crystals' measured values and 50% above polycrystals', and one in ten was off by a factor of 2."}, "notes": ["The conductivity is a mean over directions, for the perfect lattice as it is at 0 K, whether or not that survives to this temperature.", "The force constants were fitted to the forces in 142 randomly displaced supercells, with Born charges found by perturbation theory with r²SCAN.", "The strongest bonds set the cubic forces' share, which says little of a loosely held atom.", "The carriers' medians are weighted by the heat that each mode carries, and that of the free path needn't be the product of the other two. These medians follow whichever modes still carry the heat, so more scattering can raise them.", "Branches are counted from the lowest at each wavevector.", "The phonons' mesh has 245 wavevectors, and a listed mode's share of the heat is that of all its equivalent wavevectors together. The modes nearest Γ also stand for the longer waves that the mesh misses, so their shares, and those of the lowest frequencies, depend on the mesh.", "Tunnelling between branches is in the conductivity, and is left out of the shares of the heat and of the medians.", "An element's sites are numbered in the order in which the structure lists them.", "Wavevectors q are in the reciprocal axes of the conventional cell.", "The remaining notes are on the crystal's structure and ground state.", "The gap in r²SCAN is typically 20 to 30% too narrow, by our tests."], "values": {"conductivity_W_per_m_K": 2.4, "conductivity_by_axis_W_per_m_K": {"a": 2.7, "b": 2.3, "c": 2.2}, "principal_conductivities_W_per_m_K": [2.1, 2.3, 2.8], "isotopically_pure_conductivity_W_per_m_K": 2.4, "conductivity_in_100_nm_grains_W_per_m_K": 1.8, "conductivity_by_axis_within_one_100_nm_grain_W_per_m_K": {"a": 2.1, "b": 1.7, "c": 1.7}, "frequency_below_which_heat_is_carried_in_100_nm_grains_cm-1": {"50%": 67, "90%": 224}, "percent_of_heat_by_the_lowest_three_branches_in_100_nm_grains": 51, "lattice_thermal_diffusivity_mm2_per_s": 1.1, "isochoric_heat_capacity_MJ_per_m3_K": 2.15, "heat_carriers": {"median_free_path_nm": 25, "median_speed_km_per_s": 2.9, "median_lifetime_ps": 8.1, "percent_of_heat_capacity_that_carries_half_the_heat": 0.47}, "frequency_below_which_heat_is_carried_cm-1": {"50%": 52, "90%": 179}, "percent_of_heat_by_frequency_cm-1": {"0 to 50": 49, "50 to 100": 25, "100 to 150": 12, "150 to 200": 5, "200 to 250": 2, "250 to 300": 2, "over 300": 5}, "percent_of_heat_by_branch": {"1": 23, "2": 27, "3": 14, "4": 4, "5": 3, "6": 2, "7 to 90": 27}, "modes_that_carry_the_most_heat": [{"branch": 2, "at": "q = (0, 1/7, 0)", "equivalent_wavevectors": 2, "frequency_cm-1": 26, "speed_km_per_s": 3.5, "lifetime_ps": 50, "percent_of_heat": 4.6}, {"branch": 3, "at": "q = (1/7, 0, 0)", "equivalent_wavevectors": 2, "frequency_cm-1": 49, "speed_km_per_s": 5.8, "lifetime_ps": 15, "percent_of_heat": 4.0}, {"branch": 2, "at": "q = (0, 0, 1/5)", "equivalent_wavevectors": 2, "frequency_cm-1": 24, "speed_km_per_s": 3.2, "lifetime_ps": 43, "percent_of_heat": 3.3}, {"branch": 2, "at": "q = (1/7, 0, 0)", "equivalent_wavevectors": 2, "frequency_cm-1": 29, "speed_km_per_s": 3.8, "lifetime_ps": 28, "percent_of_heat": 3.1}, {"branch": 1, "at": "q = (0, 1/7, 0)", "equivalent_wavevectors": 2, "frequency_cm-1": 22, "speed_km_per_s": 3.1, "lifetime_ps": 41, "percent_of_heat": 3.0}, {"branch": 1, "at": "q = (1/7, 0, 0)", "equivalent_wavevectors": 2, "frequency_cm-1": 24, "speed_km_per_s": 3.2, "lifetime_ps": 34, "percent_of_heat": 2.6}, {"branch": 1, "at": "q = (0, 0, 1/5)", "equivalent_wavevectors": 2, "frequency_cm-1": 22, "speed_km_per_s": 2.9, "lifetime_ps": 37, "percent_of_heat": 2.3}, {"branch": 1, "at": "q = (1/7, 0, 1/5)", "equivalent_wavevectors": 2, "frequency_cm-1": 31, "speed_km_per_s": 3.2, "lifetime_ps": 28, "percent_of_heat": 2.3}], "heat_capacity_weighted_anharmonic_linewidth_percent_of_frequency": 2.1, "cubic_forces_at_classical_thermal_displacements_percent_of_harmonic": 14, "four_phonon_percent_of_heat_carrying_phonons_scattering": 9, "tunnelling_percent_of_conductivity": 16}, "structure": {"cell": {"a": 6.693, "b": 6.759, "c": 9.622, "alpha": 88.28, "beta": 69.79, "gamma": 77.73}, "sites": [["Ba", "2i", 0.1691, 0.4515, 0.1514], ["Ca", "2i", 0.2261, 0.9379, 0.8277], ["Ca", "2i", 0.2749, 0.2208, 0.4891], ["Si", "2i", 0.2306, 0.7351, 0.4809], ["Si", "2i", 0.2917, 0.9413, 0.1951], ["Si", "2i", 0.3766, 0.4036, 0.7764], ["O", "2i", 0.0385, 0.6407, 0.5866], ["O", "2i", 0.138, 0.8618, 0.3548], ["O", "2i", 0.1534, 0.0087, 0.0892], ["O", "2i", 0.2275, 0.601, 0.8755], ["O", "2i", 0.2337, 0.2669, 0.7366], ["O", "2i", 0.337, 0.8729, 0.5557], ["O", "2i", 0.4001, 0.1134, 0.2328], ["O", "2i", 0.4252, 0.5454, 0.3722], ["O", "2i", 0.4826, 0.7298, 0.1242]], "relaxed_in": "r²SCAN", "starting_structure": "a measured one from the Crystallography Open Database"}, "ground_state": {"method": "r²SCAN", "program": "dft", "energy_above_hull_meV_per_atom": 0, "magnetic_order": "none"}, "notes_on_the_results": {"notes": ["The direction of the lowest principal value lies 33° from c.", "The conductivity would be 9% higher without four-phonon scattering, and unchanged in the relaxation-time approximation.", "Our own correction for the longest sound waves, which phono3py's mesh samples poorly, gives 16% of the conductivity.", "The grains' walls are taken to scatter every phonon. The conductivity in grains includes 0.40 W/(m K) of tunnelling, which was calculated again with the walls' scattering added to the modes' widths. The values by axis within one grain include tunnelling.", "Tunnelling isn't calculated again for the mean values without four-phonon scattering and with one isotope of each element, but is held at 0.40 W/(m K).", "By the fitted force constants, the lowest optical mode at Γ is 57 cm⁻¹, moving the atoms mostly along b, with 88% of its kinetic energy on Ba; and the lowest mode of the waves that double the cell, at q = (0, 0, 1/2), is 42 cm⁻¹, moving the atoms mostly along b, with 48% of its kinetic energy on Ba, 23% on O, 15% on Ca (11% on Ca2) and 14% on Si. A mode can be low because its atoms are heavy, so these shares needn't show which atom is held most loosely.", "A separate calculation of its harmonic spectrum, by frozen waves, found no imaginary mode at its own wavevectors."]}, "run_times": {"this_property": ["Drawing of randomly displaced supercells: 6 s on 4 vCPUs (AMD EPYC).", "r²SCAN single point, 142 runs: from 7 s (150 atoms, 1 k-point) to 43 s (150 atoms, 4 k-points) on 16 vCPUs (AMD EPYC), summing to 46 min.", "r²SCAN single point, 4 runs (90 atoms, 2 k-points): 11 to 12 s each on 4 vCPUs (AMD EPYC), summing to 47 s.", "r²SCAN DFPT permittivity and Born charges with their ground state (30 atoms, 24 k-points, further k-points of its own for the field's response): 29 s on 16 vCPUs (AMD EPYC).", "phono3py and FourPhonon, phonon Boltzmann transport with three-phonon scattering and randomly sampled four-phonon processes, after a fit of force constants to given forces (30 atoms, 245 three-phonon q-points): 36 min on 32 vCPUs (Intel Xeon).", "Together these used 31 vCPU-hours."]}}